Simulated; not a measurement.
{"formula": "LuCrO4", "space_group": "I4_122", "property": "orbital make-up of the electronic states", "method": {"name": "r²SCAN+U (U = 1 eV on Cr), with Löwdin's projections of the states", "program": "our DFT code", "known_error": "In our tests on eleven compounds of Cr to Ni, VASP's U, which acts on other orbitals than our DFT code's, gave the d states 1 to 9 points more of the valence edge, in one made the lowest empty state another band's, and moved the d states' centre up by up to 0.4 eV and the anion's p down by up to 0.6 in the five where those were compared, while another choice of orbitals often changes a share by 10 to 60% of itself."}, "notes": ["Our DFT code projects the states on free atoms' orbitals, made orthogonal by Löwdin's method, and our own script averages over energy, so counts and shares are approximate.", "A shell's centre is the mean energy of the middle 80% of its filled states, over all its element's atoms, and its marks are the means around their 10% and 90% points. Its count includes its share of the bonds, so a formally empty shell has one too.", "What a shell has below the lowest energy that is counted, as in the 2s bands of N, O and F, is left out, so its count can be short.", "Energies are from the valence-band top, and states are counted down to −12 eV. A shell may have gaps between its marks, so its centre is a mean and needn't be a level. Weight in a distant band can pull a mark far out, and the centre too.", "The U lowers the filled states of the shell that it acts on and raises the empty ones, so these figures depend on its size.", "The shares of the highest filled and the lowest empty state are means over any states that are degenerate with them. Those within 0.3 eV can differ, since a flatter band nearby can outweigh that state.", "The rest of the states lies in shells that aren't named, such as most elements' outer s, or in no orbital, as between the atoms. Most metals' empty p shells aren't projected on, so their neighbours' counts and shares take in part of that weight.", "The d shell of Lu is wide enough to take in part of the neighbours' states, so its weight in the filled states can be too high.", "r²SCAN puts Lu's filled 4f levels too high, so their centre is too shallow.", "These states are calculated without spin–orbit coupling, which would split Lu 4f.", "The remaining notes are on the crystal's structure and ground state.", "r²SCAN+U can choose the wrong magnetic order, or give one to a crystal that really has none.", "With a U, an order of the d orbitals can distort a crystal far more than it really does."], "caution": "The crystal's structure or ground state is in some doubt; see the notes after the results.", "values": {"filled_shells": {"Lu 5d": {"electrons_per_atom": 1.1, "centre_eV": -4.71, "lower_mark_eV": -6.1, "upper_mark_eV": -2.6}, "Lu 4f": {"electrons_per_atom": 14.0, "centre_eV": -3.42, "lower_mark_eV": -3.9, "upper_mark_eV": -3.0}, "Cr 3d": {"electrons_per_atom": 3.9, "centre_eV": -4.94, "lower_mark_eV": -6.3, "upper_mark_eV": -1.1}, "O 2p": {"electrons_per_atom": 4.8, "centre_eV": -4.13, "lower_mark_eV": -6.0, "upper_mark_eV": -2.3}}, "shares_within_0.3_eV_of_the_valence_band_top_percent": {"Cr 3d": 48, "O 2p": 43, "Lu 5d": 3, "the rest": 5}, "shares_within_0.3_eV_of_the_conduction_band_bottom_percent": {"Cr 3d": 54, "O 2p": 37, "Lu 5d": 5, "the rest": 4}, "shares_of_the_highest_filled_state_percent": {"O 2p": 49, "Cr 3d": 45, "Lu 5d": 2, "the rest": 4}, "shares_of_the_lowest_empty_state_percent": {"Cr 3d": 56, "O 2p": 32, "Lu 5d": 8, "Lu 4f": 1, "the rest": 3}, "other_spins_edge_below_the_valence_band_top_eV": 2.06, "other_spins_edge_above_the_conduction_band_bottom_eV": 0.66, "top_and_bottom_have_opposite_spins": false}, "structure": {"cell": {"a": 7.002, "c": 6.172}, "sites": [["Lu", "4a", 0, 0, 0], ["Cr", "4b", 0, 0, 0.5], ["O", "16g", 0.0044, 0.6856, 0.9259]], "relaxed_in": "r²SCAN+U (U = 1 eV on Cr)", "starting_structure": "a measured one from the Crystallography Open Database"}, "ground_state": {"method": "r²SCAN+U", "program": "our DFT code", "energy_above_hull_meV_per_atom": 0, "magnetic_order": "ferromagnetic"}, "notes_on_the_results": {"notes": ["The remaining notes are on the crystal's structure and ground state.", "The crystal's structure is within 0.1 Å of space group I4_1/amd.", "The crystal's relaxation began in space group I4_1/amd with 12 atoms in the primitive cell, and didn't keep that symmetry.", "Learned potentials relaxed some other structures of this formula and put them higher, and DFT didn't calculate them, so one may still be lower.", "The electrons with a U may settle in several states, and this is the lowest that a search found in this cell.", "In our tests on oxides of tetravalent or pentavalent Cr, so narrow a gap in r²SCAN with a U was typically a quarter of HSE06's. So it may be several times too narrow, though the only one that we could set against measurement was too wide."]}, "run_times": {"this_property": ["Our DFT code, r²SCAN+U single point with density of states (12 atoms, 7×7×7 k-mesh, 12×12×12 k-mesh for the density of states, spin-polarised): 60 s on 16 vCPUs (AMD EPYC)."]}}